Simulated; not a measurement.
{"material": "amorphous Zn₅₀In₂₉Ga₂₁ oxide", "nominal_atomic_percent": {"Ga": 9.33, "In": 12.89, "O": 55.56, "Zn": 22.22}, "how_its_cells_were_made": "The learned potential PET-MAD-S 1.6 cooled 6 melts of about 99 atoms (starting temperature 2900 to 3900 K) at 64 to 86 K/ps, with its pressure corrected to DFT's, to 45% of their starting temperature, and then to 300 K in a few ps. VASP, in r²SCAN+rVV10 without spin, then relaxed each glass's atoms and volume at 0 K. Springs kept the hot anions from pairing. So fast a quench leaves more disorder than a real glass has, and the composition may really crystallise or unmix.", "cell": "Number 2 of 6. One cell's values scatter about the glass's.", "atoms_in_the_cell": {"Ga": 9, "In": 13, "O": 55, "Zn": 22}, "structure": {"method": "A learned potential's quench, last relaxed in r²SCAN+rVV10 by our DFT code.", "cubic_cell_side_angstrom": 10.829, "positions_angstrom": {"Ga": [[5.88, 1.32, 9.67], [2.02, 9.29, 9.11], [1.17, 8.9, 6.46], [4.67, 5.73, 1.32], [7.64, 6.29, 2.87], [0.78, 3.75, 4.56], [3.52, 9.13, 4.7], [2.24, 3.67, 7.63], [3.39, 3.39, 4.92]], "In": [[9.41, 3.74, 2.39], [5.8, 8.19, 6.59], [8.96, 1.05, 10.19], [6.38, 5.52, 8.32], [7.26, 0.22, 7.02], [10.02, 6.01, 9.15], [0.1, 1.27, 7.28], [5.59, 8.37, 2.35], [1.48, 5.71, 1.46], [5.24, 8.78, 9.95], [9.2, 7.65, 5.62], [8.72, 4.58, 5.99], [8.4, 9.99, 2.46]], "O": [[2.28, 3.08, 9.35], [4.27, 9.44, 1.12], [0.86, 10.64, 5.85], [9.14, 1.03, 6.16], [5.76, 7.12, 0.46], [1.46, 9.61, 10.8], [9.27, 7.78, 10.04], [5.76, 6.16, 2.97], [5.71, 1.56, 7.89], [5.25, 6.23, 6.56], [7.32, 2.29, 10.26], [9.78, 3.49, 4.67], [5.39, 9.9, 7.55], [4.54, 1.68, 2.63], [6.6, 1.32, 5.33], [0.45, 4.5, 2.82], [9.82, 2.57, 0.75], [6.58, 7.65, 8.66], [9.48, 6.13, 7.14], [3.1, 4.33, 1.25], [7.73, 7.99, 2.1], [8.39, 5.37, 1.5], [10.67, 1.72, 9.2], [0.48, 7.55, 5.32], [7.84, 8.89, 6.51], [5.1, 3.79, 4.49], [0.86, 3.07, 6.5], [1.97, 5.5, 7.68], [8.02, 5.32, 9.64], [2.15, 9.51, 3.47], [5.15, 8.39, 4.46], [5.65, 4.18, 0.97], [2.46, 0.13, 8.36], [3.26, 6.89, 1.77], [4.62, 5.05, 9.28], [4.31, 1.65, 10.58], [0.57, 7.64, 1.71], [3.43, 8.11, 9.19], [9.56, 9.03, 4.01], [7.09, 4.04, 7.01], [9.58, 10.41, 0.8], [6.27, 10.51, 10.47], [9.62, 0.86, 3.23], [8.51, 10.61, 8.62], [2.87, 8.21, 6.16], [8.12, 6.14, 4.64], [3.81, 0.09, 5.22], [3.65, 2.85, 6.66], [6.4, 10.4, 2.72], [1.59, 1.64, 0.93], [0.6, 8.61, 8.13], [7.61, 3.1, 3.15], [2.07, 2.39, 3.97], [2.28, 4.88, 4.82], [0.45, 5.15, 10.49]], "Zn": [[7.73, 6.9, 0.16], [3.98, 3.6, 10.4], [0.56, 3.16, 10.44], [3.34, 6.3, 8.7], [8.29, 1.91, 4.48], [5.79, 3.2, 2.65], [2.49, 8.71, 1.4], [5.4, 5.69, 4.78], [7.41, 4.04, 0.16], [10.56, 8.77, 0.26], [5.72, 2.85, 6.37], [2.08, 0.52, 4.36], [2.06, 6.37, 5.97], [4.05, 0.49, 7.24], [8.25, 8.74, 8.66], [9.98, 10.69, 4.87], [5.06, 0.38, 1.24], [10.8, 1.01, 1.65], [2.4, 1.15, 10.04], [5.38, 0.6, 4.07], [2.87, 2.54, 2.02], [0.51, 8.29, 3.47]]}}, "density": {"method": "The volume that VASP's r²SCAN+rVV10 gave after the learned potential's quench.", "known_error": "It was 4% from the measured density (root mean square) in 45 oxide glasses and dense films.", "g_per_cm3": 5.8}, "thermal_conductivity": {"method": "Calculated by the harmonic theory of Allen and Feldman, in r²SCAN+rVV10 without spin, by our plane-wave PAW DFT code. That relaxed the cell's atoms again at its volume, to 0.003 eV/Å, and found its force constants by perturbation theory, at 500 eV and Γ. They were interpolated to 4×4×4 wavevectors, with the long-ranged forces of the Born charges. A mode's diffusivity sums its couplings to the others by the heat flux, and we gave that sum's delta function a Gaussian's standard deviation of 0.93 meV, which is four spacings of the lower half of the modes. The modes have Bose–Einstein statistics, and the structure is frozen at every temperature. Anharmonicity, the long free paths of sound waves, any electrons' heat and a film's interfaces are left out.", "known_error": "It usually reads low, and it failed its check on films. For about 55 bulk oxide glasses at room temperature, it gave a median 0.8 of the measured value, and 0.65 to 1.1 for eight in ten. About a quarter of those were measured as diffusivities, which we multiplied by our own heat capacities. For 19 oxide and nitride films the median was 0.8 too, but that range was 0.5 to 1.6, and it predicted the changes between one laboratory's films no better than assuming none. In–Zn and In–Ga–Zn oxides read 0.45 to 0.75, and no oxide of Hf or Zr could be checked. Other temperatures are nearly unchecked, and the cold values can be much lower still, as Si₃N₄'s was at 100 K.", "at_300_k_w_per_m_k": 0.761, "along_x_y_and_z_at_300_k_w_per_m_k": [0.737, 0.768, 0.778], "by_temperature_w_per_m_k": {"100 K": 0.456, "150 K": 0.581, "200 K": 0.665, "250 K": 0.722, "300 K": 0.761, "400 K": 0.808, "500 K": 0.834, "600 K": 0.849}}, "dielectric_response": {"method": "Perturbation theory in r²SCAN+rVV10 by our DFT code, on a shifted 2×2×2 mesh, with the ions' part from the harmonic modes at Γ. One soft mode can dominate that part in a cell.", "known_error": "These weren't themselves checked against measurements. In 356 oxide cells both constants were a median 2% above those of a method in VASP, whose static constant erred by about 25% against measured oxides. That one was 1.6 to 1.8 times too high for five of nine films with much La or Zr, and only 0.4 to 0.6 of the four highest measured constants, those of Nb₂O₅, SrTa₂O₆, LaLuO₃ and a bismuth borate.", "electronic_dielectric_constant": 4.2, "static_dielectric_constant": 13.2, "mean_born_charges_e": {"Ga": 2.77, "In": 3.14, "O": -2.04, "Zn": 2.12}}, "run_times": ["r²SCAN+rVV10 relaxation, perturbation theory with a field and Allen–Feldman sums in our DFT code (99 atoms): 654 s on 16 vCPUs (AMD EPYC)."]}